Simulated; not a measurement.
{"formula": "ScWRh6", "space_group": "P4/mmm", "property": "optical response and colour of a metal", "method": {"name": "r²SCAN", "program": "dft", "known_error": "In our tests on 21 metals, its reflectance near 633 nm missed the measured one by 4 percentage points in the median, but by 19 to 28 in copper, TiN and AuAl₂, and in an earlier test by 38 in VN."}, "notes": ["The spectrum is that of independent particles, without local fields or spin–orbit coupling. The free electrons' damping isn't calculated, but taken as 0.1 eV. The transitions between bands are smeared by 0.1 eV, and their lifetimes, which would smooth peaks and dips, are left out.", "A reflectance is a flat surface's at normal incidence, and the colour is that of its mirror reflection in daylight. They and ε are means over polarisations. The film is free-standing and has that mean ε, and the sunlight is AM1.5G. The sphere is far smaller than the wavelength, and a value for a range is a mean over photon energy. The dip is the lowest clear local minimum from 390 to 750 nm, and its place is only rough.", "The lowest plasmon is taken as the first energy at which ε₁ rises through zero with an ε₂ under 2, or under 5 if that zero is sharp. The strongest peak of energy loss can lie far higher. Over 8 eV ε₁ often grazes zero, so the plasmon can be many eV wide, and another zero could have counted. Its energy hasn't been tested against measurement."], "values": {"unscreened_plasma_energy_of_free_electrons_eV": 5.42, "least_unscreened_plasma_energy_over_polarisations_eV": 5.19, "polarisation_of_plasmon_and_onset": "none, as they are those of the mean ε", "lowest_plasmon_eV": 9.81, "interband_onset_eV": null, "reflectance_percent": {"450 nm": 62, "550 nm": 67, "633 nm": 68, "650 nm": 67}, "permittivity_at_633_nm": {"ε1": -4.2, "ε2": 47}, "dip_in_reflectance": {"wavelength_nm": 460, "reflectance_percent": 62}, "interband_ε2": {"0.5 eV": 49, "0.75 eV": 47, "1 eV": 46, "1.25 eV": 44, "1.5 eV": 49, "2 eV": 45, "3 eV": 29, "5 eV": 8.8}, "plasmonic_quality_−ε1/ε2_at_633_nm": 0.09, "colour_CIELAB": {"L*": 85, "a*": 0, "b*": 4, "C*": 4}, "sunlight_absorbed_by_an_opaque_piece_percent": 34, "daylight_through_a_10_nm_film_percent": 10, "width_of_hyperbolic_range_eV": 0.0, "absorption_of_a_small_sphere_in_water_um2_per_um3": {"400 to 700 nm": 8.0, "700 to 1350 nm": 2.8}, "mean_interband_ε2_from_800_to_2500_nm": 46}, "structure": {"cell": {"a": 5.463, "c": 3.855}, "sites": [["Sc", "1a", 0, 0, 0], ["W", "1c", 0.5, 0.5, 0], ["Rh", "2f", 0, 0.5, 0], ["Rh", "4k", 0.2577, 0.2577, 0.5]], "relaxed_in": "r²SCAN", "starting_structure": "a calculated one from the Alexandria database"}, "ground_state": {"method": "r²SCAN", "program": "dft", "energy_above_hull_meV_per_atom": 0, "magnetic_order": "none"}, "notes_on_the_results": {"notes": ["The free electrons' plasma energy is 5.42 eV (5.5 across c and 5.2 along c). The mean ε₁ first rises through zero at 0.83 eV, but with an ε₂ of 55 that is too damped to count as a plasmon. The lowest zero that is sharp, or has little loss, is the plasmon at 9.81 eV.", "Up to 8 eV, the mean ε₂ of the transitions between bands has a local peak of 51 at 1.6 eV. It is already over 1 at 0.3 eV, the lowest energy that is looked at, so no onset is given. A clear window, in which it stays under 1 just above the plasmon, is looked for only where the plasmon lies under 5 eV.", "At 633 nm, by axis, ε is −10 + 50i across c and 7.6 + 40i along c. Depending on the polarisation, it reflects 70% across c and 62% along c, a contrast of 9 points by the unrounded values.", "The absorption of a small sphere of it in water has no strong, clear peak between 0.5 and 5 eV, but rises to 51 μm² per μm³ by 5 eV. The sphere's plasmon needs ε₁ near −3.5 and a small ε₂.", "From 1.79 eV to 2.23 eV, ε₁ is negative for one polarisation and positive for another, and that is the widest of several such stretches. But to count as hyperbolic it has to be larger in size than ε₂ in both, and no such range is 0.05 eV wide. Within that stretch it comes nearest at 1.96 eV, where ε is −10 + 50i across c and 7.6 + 40i along c."]}, "run_times": {"this_property": ["r²SCAN single point with independent-particle optics (8 atoms, 504 k-points, 252-point k-mesh for the optics, 142 bands, k·p interpolation between the k-points): 1.8 min on 4 vCPUs (AMD EPYC)."]}}